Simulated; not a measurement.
{"formula": "LiNbO3", "space_group": "R3c", "property": "a dopant's or impurity's charge states, levels and formation energy", "of": {"defect": "Rh on Nb's site"}, "series": ["Guests on Nb's site in LiNbO3 (R3c)", "Rh on Nb's site in different crystals"], "results": {"r²SCAN": {"method": {"name": "r²SCAN supercell at one k-point, searched from several starting structures in PBEsol, corrected for its size, and set against HSE06's band edges, with the energies of the states that are stable or nearly so from a larger supercell of 190 atoms", "program": "VASP 6.6.1 for the supercells and the alignment of the band edges, and our DFT code for the host's permittivities, gap in HSE06 and competing phases, with our own scripts for the search, the relaxations and the size correction", "known_error": "As it's run here, against 33 measured levels of 4d and 5d metals on a site (21 in Si or Ge), this method was 0.18 eV off on average, or 14% of the gap (35% at worst), and mostly too high, where guessing mid-gap is 26% off. Any that it didn't find in the gap (5) count as at its edge. That passed our mark. The tests of the method as it's run here weren't blind: the calculation, and our rules for which values count, were refined after results on those cases had been seen, though nothing was fitted to them. Formation energies were checked only for 8 interstitial 3d metals in Si, and were 0.43 eV (16%) from measured ones on average, and mostly too low.", "formation_energies": "They are VASP's, all raised by 0.56 eV, which is our DFT code's difference from it on single points at a charge of −1, each with its own elements. That is because VASP's PAW files here are lighter. At a charge of +4 the shifted energy still lies about 0.17 eV above our DFT code's. The codes' difference can change with the guest's valence and bonds, so at another charge most of that shift may not apply."}, "values": {"host_band_gap_in_HSE06_eV": 5.03, "stable_charges": [2, 1, 0, -1, -2, -3], "further_charges_may_be_stable": true, "transition_levels": [{"charges": "+2/+1", "above_valence_band_eV": 0.92, "below_conduction_band_eV": 4.11}, {"charges": "+1/0", "above_valence_band_eV": 1.96, "below_conduction_band_eV": 3.07}, {"charges": "0/-1", "above_valence_band_eV": 2.26, "below_conduction_band_eV": 2.77}, {"charges": "-1/-2", "above_valence_band_eV": 2.56, "below_conduction_band_eV": 2.47}, {"charges": "-2/-3", "above_valence_band_eV": 4.44, "below_conduction_band_eV": 0.59}], "formation_energy_with_fermi_level_at_valence_band_top_eV": {"+2": -1.04, "+1": -0.12, "0": 1.84, "-1": 4.1, "-2": 6.66, "-3": 11.11, "-4": 16.18}, "formation_energy_with_fermi_level_in_mid_gap_eV": 1.59, "growth_for_these_energies": {"favours_the_defect": "most", "chemical_potentials_from_elements_at_0_K_eV": {"Rh": -0.69, "Nb": -7.72}, "in_equilibrium_with": ["O₂ gas at 1000 K and 1 bar", "solid RhO₂ from the Materials Project", "solid Li₃NbO₄ from the Materials Project"]}, "unpaired_electrons": {"+2": 2, "+1": 3, "0": 2, "-1": 1, "-2": 0, "-3": 1}, "capture_of_a_carrier": {"charge_before": -2, "captures": "hole", "zero_phonon_line_eV": 2.56, "relaxation_energy_eV": 0.62, "mean_phonon_energy_meV": 87, "huang_rhys_factor": 7.2, "classical_barrier_to_nonradiative_capture_eV": 1.51, "emission_peak_if_radiative_eV": 1.94, "emission_width_at_300_K_eV": 0.57}}, "bader_charges": {"method": "Bader's partition of r²SCAN's density in our DFT code, on VASP's structures and spins, in units of e. They are usually much smaller than formal charges.", "by_the_cell's_charge": {"+4": {"guest": 1.94, "atom_that_it_replaces": 2.87, "nearest_neighbours": [{"element": "O", "count": 6, "mean_charge": -0.71, "in_the_perfect_crystal": -1.26}]}, "+2": {"guest": 2.06, "atom_that_it_replaces": 2.87, "nearest_neighbours": [{"element": "O", "count": 6, "mean_charge": -0.96, "in_the_perfect_crystal": -1.26}]}, "+1": {"guest": 2.03, "atom_that_it_replaces": 2.87, "nearest_neighbours": [{"element": "O", "count": 6, "mean_charge": -1.04, "in_the_perfect_crystal": -1.26}]}, "0": {"guest": 1.9, "atom_that_it_replaces": 2.87, "nearest_neighbours": [{"element": "O", "count": 6, "mean_charge": -1.1, "in_the_perfect_crystal": -1.26}]}, "−1": {"guest": 1.72, "atom_that_it_replaces": 2.87, "nearest_neighbours": [{"element": "O", "count": 6, "mean_charge": -1.15, "in_the_perfect_crystal": -1.26}]}, "−2": {"guest": 1.5, "atom_that_it_replaces": 2.87, "nearest_neighbours": [{"element": "O", "count": 6, "mean_charge": -1.18, "in_the_perfect_crystal": -1.26}]}, "−3": {"guest": 1.34, "atom_that_it_replaces": 2.87, "nearest_neighbours": [{"element": "O", "count": 6, "mean_charge": -1.19, "in_the_perfect_crystal": -1.26}]}}}, "second_code": {"method": "Our DFT code repeated the stable states in r²SCAN as single points on VASP's structures and spins, with its own PAW files and its own energies of the elements. It then searched each for a lower electronic state, with the spin free and the atoms held. The structures, the band edges, any change in a larger supercell and any hydrogen-like estimate are taken from the first calculation, so those aren't checked.", "levels_above_valence_band": {"(+2/+1)": {"VASP_eV": 0.92, "dft_eV": 0.93, "difference_as_percent_of_the_gap": 0.3}, "(+1/0)": {"VASP_eV": 1.96, "dft_eV": 1.97, "difference_as_percent_of_the_gap": 0.2}, "(0/−1)": {"VASP_eV": 2.26, "dft_eV": 2.25, "difference_as_percent_of_the_gap": -0.2}, "(−1/−2)": {"VASP_eV": 2.56, "dft_eV": 2.55, "difference_as_percent_of_the_gap": -0.3}, "(−2/−3)": {"VASP_eV": 4.44, "dft_eV": 4.53, "difference_as_percent_of_the_gap": 1.7}}, "formation_energy_from_the_elements_in_mid_gap": {"dft_eV": 8.62, "difference_as_percent": 6.9}, "search_by_charge": {"+4": "It found no state more than 0.05 eV lower.", "+2": "It found no state more than 0.05 eV lower.", "+1": "It found no state more than 0.05 eV lower.", "0": "It found no state more than 0.05 eV lower.", "−1": "It found no state more than 0.05 eV lower.", "−2": "It found no state more than 0.05 eV lower.", "−3": "It found no state more than 0.05 eV lower."}}, "g0w0": {"method": "Our DFT code ran G₀W₀ from r²SCAN, without spin–orbit coupling, on the host's own cell, with a k-mesh of 3×3×3, and on the defect's closed shells, with the supercell's 80 sites and one k-point. A closed shell's quasiparticle gives the level with the atoms held, and our own code corrects that for the cell's size, taking its charge as a point. VASP's energy of the relaxation that follows is added where an electron leaves, and subtracted where one arrives. A level that takes several electrons at once is the mean of its steps. These levels weren't converged in the cell's size or checked against measurements, and a d or f level can depend strongly on the functional from which G₀W₀ starts.", "host's_gap_eV": 5.3, "levels": {"(−1/−2)": {"r²SCAN's_level_as_percent_of_HSE06's_gap": 51, "G₀W₀'s_level_above_its_valence_band_eV": 2.56, "as_percent_of_its_gap": 48, "steps": [{"from_charge": -2, "to_charge": -1, "G₀W₀'s_level_with_the_atoms_held_eV": 1.94, "r²SCAN's_relaxation_energy_eV": 0.62}]}, "(−2/−3)": {"r²SCAN's_level_as_percent_of_HSE06's_gap": 88, "G₀W₀'s_level_above_its_valence_band_eV": 4.76, "as_percent_of_its_gap": 90, "steps": [{"from_charge": -2, "to_charge": -3, "G₀W₀'s_level_with_the_atoms_held_eV": 5.19, "r²SCAN's_relaxation_energy_eV": 0.37, "change_in_a_larger_supercell_eV": -0.05}]}}}}, "HSE06": {"method": {"name": "HSE06 supercell at one k-point, with the atoms relaxed from where r²SCAN left them after a search in PBEsol, and also from where the other hybrid did, and corrected for its size, with r²SCAN's changes of energy in a larger supercell of 190 atoms", "program": "Our DFT code, after the semilocal runs in VASP 6.6.1, with our own scripts for the search, the relaxations and the size correction", "known_error": "As it's run here, against 33 measured levels of 4d and 5d metals on a site (21 in Si or Ge), this method was 0.12 eV off on average, or 10% of the gap (32% at worst), and mostly too high, where guessing mid-gap is 26% off. Any that it didn't find in the gap (6) count as at its edge. That passed our mark. The tests of the method as it's run here weren't blind: the calculation, and our rules for which values count, were refined after results on those cases had been seen, though nothing was fitted to them."}, "values": {"host_band_gap_eV": 5.13, "stable_charges": null, "transition_levels": [{"charges": "+1/0", "above_valence_band_eV": 1.65, "below_conduction_band_eV": 3.48}, {"charges": "0/-1", "above_valence_band_eV": 1.99, "below_conduction_band_eV": 3.14}, {"charges": "-1/-2", "above_valence_band_eV": 2.34, "below_conduction_band_eV": 2.79}, {"charges": "-2/-3", "above_valence_band_eV": 4.46, "below_conduction_band_eV": 0.67}], "capture_of_a_carrier": {"charge_before": -1, "captures": "electron", "zero_phonon_line_eV": 2.79, "relaxation_energy_eV": 0.88, "mean_phonon_energy_meV": 84, "huang_rhys_factor": 10.4, "classical_barrier_to_nonradiative_capture_eV": 1.05, "emission_peak_if_radiative_eV": 1.92, "emission_width_at_300_K_eV": 0.67}}}, "DD-RSH-CAM": {"method": {"name": "DD-RSH-CAM supercell at one k-point, with the atoms relaxed from where r²SCAN left them after a search in PBEsol, and also from where the other hybrid did, and corrected for its size, with r²SCAN's changes of energy in a larger supercell of 190 atoms", "program": "Our DFT code, after the semilocal runs in VASP 6.6.1, with our own scripts for the search, the relaxations and the size correction", "known_error": "As it's run here, against 31 measured levels of 4d and 5d metals on a site (21 in Si or Ge), this method was 0.17 eV off on average, or 13% of the gap (32% at worst), and mostly too high, where guessing mid-gap is 25% off. Any that it didn't find in the gap (6) count as at its edge. That passed our mark. It gave no value for 2 more. The tests of the method as it's run here weren't blind: the calculation, and our rules for which values count, were refined after results on those cases had been seen, though nothing was fitted to them."}, "values": {"host_band_gap_eV": 6.19, "stable_charges": [3, 2, 1, -1, -2, -3], "further_charges_may_be_stable": true, "transition_levels": [{"charges": "+3/+2", "above_valence_band_eV": 1.71, "below_conduction_band_eV": 4.48}, {"charges": "+2/+1", "above_valence_band_eV": 1.82, "below_conduction_band_eV": 4.37}, {"charges": "+1/-1", "above_valence_band_eV": 2.64, "below_conduction_band_eV": 3.56}, {"charges": "-1/-2", "above_valence_band_eV": 2.77, "below_conduction_band_eV": 3.43}, {"charges": "-2/-3", "above_valence_band_eV": 4.97, "below_conduction_band_eV": 1.22}], "capture_of_a_carrier": {"charge_before": -1, "captures": "electron", "zero_phonon_line_eV": 3.43, "relaxation_energy_eV": 1.09, "mean_phonon_energy_meV": 90, "huang_rhys_factor": 12.1, "classical_barrier_to_nonradiative_capture_eV": 1.24, "emission_peak_if_radiative_eV": 2.33, "emission_width_at_300_K_eV": 0.76}}}}, "formation_energy_from_the_elements_in_mid_gap": {"about": "The guest comes from its element at 0 K, and any atom that it replaces returns to its own, so no compound limits their chemical potentials. The Fermi level is in the middle of HSE06's gap, and each method has its own lowest charge there. The elements have r²SCAN's structures and magnetic orders in each method, but for weak moments and moves worth under 0.05 eV, and any change that r²SCAN found in a larger supercell is added in each. Unless it's noted otherwise, the r²SCAN and rev-vdW-DF2 values are VASP's, shifted by our DFT code's difference from it on single points in r²SCAN. The HSE06 value comes from the same code and supercells as its levels, with no dispersion forces. The rev-vdW-DF2 value comes from single points in VASP on r²SCAN's structures and spins, at each charge within 0.5 eV of the lowest in r²SCAN. HSE06's and rev-vdW-DF2's formation energies haven't been checked against measurements. The charge in mid-gap is −1 in r²SCAN, −2 in HSE06, −1 in rev-vdW-DF2. HSE06's value rests on elemental Nb and Rh, and a hybrid is poorly suited to a metal with partly filled d bands. The shift of VASP's values is 0.56 eV upwards.", "r²SCAN": {"program": "VASP, shifted towards our DFT code", "charge": -1, "energy_eV": 8.62}, "HSE06": {"program": "our DFT code", "charge": -2, "energy_eV": 8.28, "by_charge_with_fermi_level_at_valence_band_top_eV": {"+1": 7.44, "0": 9.08, "−1": 11.07, "−2": 13.41, "−3": 17.87}}, "rev-vdW-DF2": {"program": "VASP, shifted towards our DFT code", "charge": -1, "energy_eV": 8.35}, "agreement": {"on_the_sign": "they agree", "spread_eV": 0.34, "spread_as_percent_of_the_mean_size": 4}}, "explaining_quantities": {"about": "These are for the first supercell, and the charges that came out stable, except those whose energy is only an estimate. Each functional relaxes from the last one's structure, and stops once it's predicted to gain under 8 meV more (16 in r²SCAN, after its first step), so distances may be a few hundredths of an Å off its own minimum, or still the last one's. One k-point can split bonds that should be equal, by as much as 6% for a soft centre in a narrow gap, and so a splitting of that size doesn't show a real distortion. A guest's move off its site may be false too. Orbitals are Kohn–Sham ones at the supercell's one k-point, which misses the band edges, and count from that functional's own valence-band top with no correction for the cell's charge, so they aren't transition levels. The nearest atoms needn't all be bonded.", "host_band_edges_on_r²SCAN's_structure_with_the_mean_potentials_aligned": {"r²SCAN": {"valence_band_top_eV": 0.0, "conduction_band_bottom_eV": 3.94}, "HSE06": {"valence_band_top_eV": -0.71, "conduction_band_bottom_eV": 4.32}}, "host_static_permittivity_in_r²SCAN_principal_values": [24.3, 39.6, 39.6], "r²SCAN": {"moments_and_shares": "within VASP's atomic spheres", "nearest_atoms_of_the_replaced_atom_Å": {"O": [1.9, 1.9, 1.9, 2.13, 2.13, 2.14]}, "by_charge": {"+4": {"is_settled": false, "nearest_atoms_Å": {"O": [1.82, 1.83, 1.83, 1.94, 2.06, 2.09]}, "guest_off_its_site_Å": 0.6, "largest_move_of_a_host_atom_Å": 0.89, "the_cell's_moment_μB": 4, "moment_on_the_guest_μB": 1.28, "highest_filled_orbital": {"eV": 0.05, "percent_on_the_guest": 19}, "lowest_empty_orbital": {"eV": 0.83, "percent_on_the_guest": 7}}, "+2": {"nearest_atoms_Å": {"O": [1.83, 1.85, 1.87, 1.96, 1.99, 1.99]}, "guest_off_its_site_Å": 0.12, "largest_move_of_a_host_atom_Å": 0.14, "the_cell's_moment_μB": 2, "moment_on_the_guest_μB": 1.01, "highest_filled_orbital": {"eV": 0.1, "percent_on_the_guest": 25}, "lowest_empty_orbital": {"eV": 0.74, "percent_on_the_guest": 24}}, "+1": {"nearest_atoms_Å": {"O": [1.85, 1.85, 1.86, 2.01, 2.02, 2.02]}, "guest_off_its_site_Å": 0.07, "largest_move_of_a_host_atom_Å": 0.12, "the_cell's_moment_μB": 3, "moment_on_the_guest_μB": 1.37, "highest_filled_orbital": {"eV": 0.2, "percent_on_the_guest": 30}, "lowest_empty_orbital": {"eV": 1.37, "percent_on_the_guest": 49}}, "0": {"no_atom_moved_in_this_functional": true, "nearest_atoms_Å": {"O": [1.85, 1.93, 1.93, 2.0, 2.02, 2.02]}, "guest_off_its_site_Å": 0.11, "largest_move_of_a_host_atom_Å": 0.1, "the_cell's_moment_μB": 2, "moment_on_the_guest_μB": 1.08, "highest_filled_orbital": {"eV": 1.11, "percent_on_the_guest": 50}, "lowest_empty_orbital": {"eV": 1.56, "percent_on_the_guest": 55}}, "-1": {"nearest_atoms_Å": {"O": [1.94, 1.94, 2.01, 2.01, 2.02, 2.03]}, "guest_off_its_site_Å": 0.13, "largest_move_of_a_host_atom_Å": 0.12, "the_cell's_moment_μB": 1, "moment_on_the_guest_μB": 0.64, "highest_filled_orbital": {"eV": 1.37, "percent_on_the_guest": 58}, "lowest_empty_orbital": {"eV": 1.88, "percent_on_the_guest": 61}}, "-2": {"nearest_atoms_Å": {"O": [2.01, 2.02, 2.02, 2.02, 2.02, 2.03]}, "guest_off_its_site_Å": 0.17, "largest_move_of_a_host_atom_Å": 0.13, "the_cell's_moment_μB": 0, "highest_filled_orbital": {"eV": 1.67, "percent_on_the_guest": 64}, "lowest_empty_orbital": {"eV": 3.68, "percent_on_the_guest": 21}}, "-3": {"nearest_atoms_Å": {"O": [2.03, 2.04, 2.05, 2.07, 2.08, 2.1]}, "guest_off_its_site_Å": 0.18, "largest_move_of_a_host_atom_Å": 0.15, "the_cell's_moment_μB": 1, "moment_on_the_guest_μB": 0.39, "highest_filled_orbital": {"eV": 3.46, "percent_on_the_guest": 32}, "lowest_empty_orbital": {"eV": 3.74, "percent_on_the_guest": 19}}}}, "HSE06": {"moments_and_shares": "Hirshfeld's and Voronoi's, in our DFT code", "nearest_atoms_of_the_replaced_atom_Å": {"O": [1.86, 1.87, 1.87, 2.13, 2.13, 2.14]}, "by_charge": {"+4": {"is_settled": false, "nearest_atoms_Å": {"O": [1.79, 1.8, 1.83, 1.93, 2.05, 2.08]}, "guest_off_its_site_Å": 0.62, "largest_move_of_a_host_atom_Å": 0.92, "the_cell's_moment_μB": 4, "moment_on_the_guest_μB": 1.27, "highest_filled_orbital": {"eV": 0.03, "percent_on_the_guest": 0}, "lowest_empty_orbital": {"eV": 2.08, "percent_on_the_guest": 34}}, "+1": {"is_settled": false, "nearest_atoms_Å": {"O": [1.82, 1.83, 1.83, 2.02, 2.03, 2.03]}, "guest_off_its_site_Å": 0.09, "largest_move_of_a_host_atom_Å": 0.12, "the_cell's_moment_μB": 3, "moment_on_the_guest_μB": 1.31, "highest_filled_orbital": {"eV": 0.2, "percent_on_the_guest": 4}, "lowest_empty_orbital": {"eV": 2.47, "percent_on_the_guest": 40}}, "0": {"is_settled": false, "nearest_atoms_Å": {"O": [1.79, 1.92, 1.93, 2.01, 2.03, 2.04]}, "guest_off_its_site_Å": 0.12, "largest_move_of_a_host_atom_Å": 0.15, "the_cell's_moment_μB": 2, "moment_on_the_guest_μB": 1.08, "highest_filled_orbital": {"eV": 0.84, "percent_on_the_guest": 35}, "lowest_empty_orbital": {"eV": 2.76, "percent_on_the_guest": 50}}, "-1": {"is_settled": false, "nearest_atoms_Å": {"O": [1.92, 1.93, 2.0, 2.03, 2.03, 2.04]}, "guest_off_its_site_Å": 0.13, "largest_move_of_a_host_atom_Å": 0.12, "the_cell's_moment_μB": 1, "moment_on_the_guest_μB": 0.65, "highest_filled_orbital": {"eV": 1.06, "percent_on_the_guest": 42}, "lowest_empty_orbital": {"eV": 3.04, "percent_on_the_guest": 56}}, "-2": {"is_settled": false, "nearest_atoms_Å": {"O": [2.02, 2.02, 2.02, 2.03, 2.03, 2.03]}, "guest_off_its_site_Å": 0.18, "largest_move_of_a_host_atom_Å": 0.13, "the_cell's_moment_μB": 0, "highest_filled_orbital": {"eV": 1.47, "percent_on_the_guest": 52}, "lowest_empty_orbital": {"eV": 5.0, "percent_on_the_guest": 18}}, "-3": {"is_settled": false, "nearest_atoms_Å": {"O": [2.04, 2.06, 2.07, 2.08, 2.23, 2.24]}, "guest_off_its_site_Å": 0.18, "largest_move_of_a_host_atom_Å": 0.26, "the_cell's_moment_μB": 1, "moment_on_the_guest_μB": 0.72, "highest_filled_orbital": {"eV": 3.24, "percent_on_the_guest": 53}, "lowest_empty_orbital": {"eV": 5.09, "percent_on_the_guest": 2}}}}, "DD-RSH-CAM": {"moments_and_shares": "Hirshfeld's and Voronoi's, in our DFT code", "nearest_atoms_of_the_replaced_atom_Å": {"O": [1.85, 1.86, 1.86, 2.13, 2.13, 2.13]}, "by_charge": {"+4": {"is_settled": false, "nearest_atoms_Å": {"O": [1.77, 1.87, 1.87, 1.88, 2.04, 2.04]}, "guest_off_its_site_Å": 0.62, "largest_move_of_a_host_atom_Å": 0.93, "the_cell's_moment_μB": 4, "moment_on_the_guest_μB": 1.05, "highest_filled_orbital": {"eV": 0.06, "percent_on_the_guest": 5}, "lowest_empty_orbital": {"eV": 3.37, "percent_on_the_guest": 43}}, "+3": {"nearest_atoms_Å": {"O": [1.85, 1.89, 1.92, 1.94, 1.96, 1.97]}, "guest_off_its_site_Å": 0.25, "largest_move_of_a_host_atom_Å": 0.3, "the_cell's_moment_μB": 3, "moment_on_the_guest_μB": 0.91, "highest_filled_orbital": {"eV": 0.03, "percent_on_the_guest": 7}, "lowest_empty_orbital": {"eV": 3.39, "percent_on_the_guest": 48}}, "+2": {"nearest_atoms_Å": {"O": [1.84, 1.9, 1.93, 1.94, 1.97, 1.97]}, "guest_off_its_site_Å": 0.27, "largest_move_of_a_host_atom_Å": 0.2, "the_cell's_moment_μB": 4, "moment_on_the_guest_μB": 0.99, "highest_filled_orbital": {"eV": 0.12, "percent_on_the_guest": 22}, "lowest_empty_orbital": {"eV": 3.46, "percent_on_the_guest": 48}}, "+1": {"nearest_atoms_Å": {"O": [1.92, 1.92, 1.92, 2.0, 2.0, 2.01]}, "guest_off_its_site_Å": 0.21, "largest_move_of_a_host_atom_Å": 0.16, "the_cell's_moment_μB": 3, "moment_on_the_guest_μB": 0.41, "highest_filled_orbital": {"eV": 0.68, "percent_on_the_guest": 40}, "lowest_empty_orbital": {"eV": 4.63, "percent_on_the_guest": 7}}, "-1": {"nearest_atoms_Å": {"O": [1.9, 1.91, 2.0, 2.02, 2.02, 2.02]}, "guest_off_its_site_Å": 0.13, "largest_move_of_a_host_atom_Å": 0.12, "the_cell's_moment_μB": 1, "moment_on_the_guest_μB": 0.71, "highest_filled_orbital": {"eV": 0.91, "percent_on_the_guest": 35}, "lowest_empty_orbital": {"eV": 4.37, "percent_on_the_guest": 58}}, "-2": {"nearest_atoms_Å": {"O": [2.01, 2.01, 2.02, 2.03, 2.03, 2.03]}, "guest_off_its_site_Å": 0.18, "largest_move_of_a_host_atom_Å": 0.14, "the_cell's_moment_μB": 0, "highest_filled_orbital": {"eV": 1.21, "percent_on_the_guest": 47}, "lowest_empty_orbital": {"eV": 6.12, "percent_on_the_guest": 13}}, "-3": {"nearest_atoms_Å": {"O": [2.06, 2.06, 2.08, 2.08, 2.27, 2.27]}, "guest_off_its_site_Å": 0.17, "largest_move_of_a_host_atom_Å": 0.32, "the_cell's_moment_μB": 1, "moment_on_the_guest_μB": 0.8, "highest_filled_orbital": {"eV": 2.8, "percent_on_the_guest": 53}, "lowest_empty_orbital": {"eV": 6.17, "percent_on_the_guest": 1}}}}}, "structure": {"host": {"relaxed_in": "r²SCAN", "relaxed_by": "our DFT code", "cell": {"a": 5.138, "c": 13.884}, "sites": [["Li", "6a", 0, 0, 0], ["Nb", "6a", 0, 0, 0.2181], ["O", "18b", 0.0448, 0.3435, 0.2812]], "starting_structure": "a measured one from the Crystallography Open Database"}, "defect_in_r²SCAN": {"supercell_vectors_Å": [[-5.138, -8.899, 0.0], [-10.275, 0.0, 0.0], [-5.138, -2.966, -9.256]], "the_16_nearest_atoms_from_the_guest_by_charge_Å": {"+4, not settled": [["O", -1.5, 0.17, -1.02], ["O", -0.78, -1.16, 1.17], ["O", 0.95, -1.22, -0.98], ["O", 0.93, 1.43, -0.94], ["O", 1.17, 0.62, 1.58], ["O", 0.02, 1.3, 1.63], ["Li", -2.57, -1.34, -0.19], ["Li", 0.18, 0.26, -2.89], ["Li", 2.87, -1.38, -0.28], ["Li", 0.22, 3.27, -0.26], ["O", -1.46, -2.9, -0.87], ["Nb", 0.11, -2.89, -1.9], ["Li", 0.2, -2.75, 2.15], ["O", -3.31, 0.03, 1.39], ["O", -0.7, -1.46, -3.22], ["Nb", -2.49, 1.83, -1.87]], "+2": [["O", -0.65, 1.4, 0.99], ["O", -0.87, -1.3, 1.0], ["O", 1.58, -0.12, 1.0], ["O", -1.53, 0.11, -1.23], ["O", 0.91, 1.26, -1.24], ["O", 0.68, -1.41, -1.23], ["Li", 0.05, -0.01, -2.95], ["Li", 0.06, 2.99, -0.6], ["Li", -2.59, -1.5, -0.6], ["Li", 2.62, -1.55, -0.61], ["Li", -2.58, 1.45, 1.76], ["Li", 0.07, -3.0, 1.73], ["Li", 2.6, 1.54, 1.74], ["O", -3.42, -0.22, 0.99], ["O", 1.56, 3.09, 0.99], ["O", 1.93, -2.89, 0.98]], "+1": [["O", 1.57, -0.14, 0.96], ["O", -0.67, 1.45, 0.94], ["O", -0.92, -1.31, 0.94], ["O", -1.55, 0.13, -1.28], ["O", 0.9, 1.27, -1.29], ["O", 0.67, -1.42, -1.28], ["Li", 0.02, 0.0, -2.95], ["Li", 0.02, 2.96, -0.63], ["Li", -2.56, -1.49, -0.62], ["Li", 2.59, -1.51, -0.64], ["Li", 0.04, -2.96, 1.67], ["Li", -2.58, 1.46, 1.68], ["Li", 2.58, 1.52, 1.7], ["O", 1.57, 3.08, 0.95], ["O", 1.91, -2.9, 0.95], ["O", -3.46, -0.2, 0.96]], "0": [["O", 1.56, -0.16, 0.98], ["O", -0.68, 1.5, 1.01], ["O", -1.0, -1.32, 1.01], ["O", -1.55, 0.14, -1.25], ["O", 0.89, 1.29, -1.27], ["O", 0.63, -1.46, -1.25], ["Li", -0.01, -0.01, -2.89], ["Li", -0.01, 2.93, -0.56], ["Li", 2.54, -1.49, -0.6], ["Li", -2.55, -1.49, -0.57], ["Li", -0.01, -2.94, 1.68], ["Li", -2.56, 1.45, 1.71], ["Li", 2.54, 1.5, 1.71], ["O", 1.86, -2.9, 0.98], ["O", 1.58, 3.09, 0.99], ["O", -3.5, -0.18, 1.01]], "-1": [["O", 1.63, -0.21, 1.03], ["O", -0.67, 1.5, 1.04], ["O", -1.02, -1.35, 1.08], ["O", -1.58, 0.13, -1.25], ["O", 0.63, -1.47, -1.23], ["O", 0.93, 1.29, -1.26], ["Li", 0.0, -0.01, -2.84], ["Li", -0.01, 2.89, -0.54], ["Li", 2.52, -1.47, -0.56], ["Li", -2.52, -1.5, -0.54], ["Li", 2.53, 1.45, 1.69], ["Li", -2.56, 1.43, 1.71], ["Li", -0.01, -2.95, 1.71], ["O", 1.59, 3.07, 1.02], ["O", 1.86, -2.95, 1.01], ["O", -3.5, -0.19, 1.03]], "-2": [["O", -1.02, -1.33, 1.12], ["O", -0.65, 1.56, 1.1], ["O", 1.67, -0.22, 1.1], ["O", 0.63, -1.49, -1.21], ["O", 0.96, 1.29, -1.23], ["O", -1.6, 0.18, -1.23], ["Li", 0.0, 0.0, -2.77], ["Li", -0.01, 2.87, -0.5], ["Li", -2.48, -1.47, -0.51], ["Li", 2.51, -1.45, -0.49], ["Li", -2.53, 1.45, 1.75], ["Li", 2.52, 1.46, 1.76], ["Li", 0.01, -2.92, 1.76], ["O", 1.61, 3.09, 1.06], ["O", 1.88, -2.95, 1.06], ["O", -3.49, -0.16, 1.07]], "-3": [["O", 1.69, -0.21, 1.11], ["O", -1.61, 0.18, -1.23], ["O", 0.68, -1.48, -1.25], ["O", -0.69, 1.61, 1.1], ["O", -1.06, -1.41, 1.1], ["O", 0.93, 1.38, -1.29], ["Li", 0.01, 0.01, -2.76], ["Li", -2.48, -1.46, -0.5], ["Li", 2.51, -1.42, -0.5], ["Li", -0.02, 2.89, -0.49], ["Li", 2.52, 1.47, 1.75], ["Li", -2.54, 1.47, 1.75], ["Li", 0.0, -2.92, 1.77], ["O", 1.86, -2.93, 1.07], ["O", -3.48, -0.14, 1.06], ["O", 1.6, 3.1, 1.07]]}}}, "notes": {"on all the methods": ["Charges from +4 to −4 were calculated, in a supercell of 80 atoms whose images lie 10.3 Å apart. There, at one mean-value k-point, away from Γ, VASP relaxed 113 defect structures with PBEsol, and then, with r²SCAN, the best at each charge that the defect held. A relaxation stops, often at its first step in the second functional, once it is predicted to gain under 4 meV more in the first or 8 meV in the second (16 after its first step), and that gain is counted. One that runs out of steps may have up to 50 meV left. The size correction (after Kumagai and Oba) uses a static permittivity of 24 to 40 by axis. Of the structures in PBEsol, 60 began from random distortions, at charges of +4, +3, +2, +1, 0, −1, −2, −3 and −4, and 15 of these came to no usable end. Where PBEsol left other forms near the best there, the lowest few were relaxed in r²SCAN too. Last, two in PBEsol began from the best structure of a nearby charge. That stage found no clearly lower state that is counted.", "No charge more positive than +4 was calculated, though it may reach one, so a level may be missing, and the formation energy too high.", "Only the nearest neighbours are listed, so longer bonds may be left out.", "Every value leaves out spin–orbit coupling, which in r²SCAN narrows the host's gap by 0.04 eV (1%).", "The host was relaxed with its symmetry kept. On a coarser k-mesh that both codes took, VASP's gap with the supercell's PAW files differs from our DFT code's in HSE06 by −0.108 eV (−2.2%), and in DD-RSH-CAM by −0.125 eV (−2.1%). The conduction-band bottom is set by our DFT code's gap, so depths below it from VASP's cells would change by as much against VASP's own.", "DD-RSH-CAM's share of exact exchange comes from the electronic permittivity in r²SCAN, and wasn't made self-consistent. Fitted to the screening in the random-phase approximation on r²SCAN's bands, its inverse range is 1.40 Å⁻¹.", "The search can still miss a lower structure. In 91 settled defects of a random sample, twelve further random starting structures at each charge that they held lowered the least energy at some Fermi level by over 0.1 eV in 11, in r²SCAN's first supercell. The median of those falls was 0.4 eV (17% of the gap), and the largest 1.9 eV. Counting unstable charges too, 27 of 424 states fell by over 0.1 eV. This record's values include no such further random structures.", "To scale any error here, 0.1 eV is 2% of this crystal's gap in HSE06. The tests and other runs of ours that the methods' notes cite mostly used earlier builds of the programs."], "on r²SCAN": ["Aligned by the mean electrostatic potential, HSE06's valence-band top lies 0.71 eV below r²SCAN's, and its conduction-band bottom 0.38 eV above r²SCAN's, whose gap is 3.94 eV with the supercell's settings. Unless it is said below, a deep level stays put while those edges move, so its depth changes by that edge's shift.", "With r²SCAN, VASP also relaxed the states that are stable or nearly so in a larger supercell, of 190 atoms whose images lie 13.7 Å apart, and corrected them likewise. That changed their energies by +0.04 eV at +4, +0.02 eV at +3, +0.02 eV at +2, 0.00 eV at +1, +0.02 eV at 0, +0.05 eV at −1, +0.06 eV at −2, 0.00 eV at −3 and +0.29 eV at −4. The results include those changes, while the structures and the relaxation that follows a capture are the first cell's. Any other charge takes the change of the nearest one that was repeated. Counting from the valence-band top, the first cell alone gave (+4/+2) at 0.77 eV; (+2/+1) at 0.94 eV; (+1/0) at 1.94 eV; (0/−1) at 2.22 eV; (−1/−2) at 2.56 eV; (−2/−3) at 4.49 eV; (−3/−4) at 4.79 eV. Not all of that is settled.", "Where one more hole or electron leaves the structure and the other spins much as they were, the number of such carriers that are taken to move with their band edge grows by at most one, and beyond the stable charges it doesn't fall. ", "At a charge of −2, it has 6 O at 2.02 Å, where Nb had 6 O at 1.88 to 2.14 Å. At a charge of −3, with one unpaired electron and 36% of the atoms' spin on one Rh, it has 6 O at 2.03 to 2.10 Å, where Nb had 6 O at 1.88 to 2.14 Å. At a charge of −1, with one unpaired electron and 64% of the atoms' spin on one Rh, it has 6 O at 1.94 to 2.03 Å, where Nb had 6 O at 1.88 to 2.14 Å. At a charge of 0, with two unpaired electrons and 56% of the atoms' spin on one Rh, it has 6 O at 1.85 to 2.02 Å, where Nb had 6 O at 1.88 to 2.14 Å. At a charge of +1, with three unpaired electrons and 49% of the atoms' spin on one Rh, it has 6 O at 1.85 to 2.02 Å, where Nb had 6 O at 1.88 to 2.14 Å.", "At a charge of −2 the defect can capture a hole from the valence-band top, which frees 2.56 eV. The atoms then move, by 1.2 amu^½ Å in mass-weighted distance, and give 0.62 eV to phonons, so the emission peaks at 1.94 eV. Of that relaxation, 0.28 eV is the correction for the cell's size, mostly for the ions' polarisation beyond it. The motion and its forces are only those within the cell. By the forces that set off that motion, the phonons' mean energy is 87 meV, and so the Huang–Rhys factor is 7.2. That makes the band 0.55 eV wide at half its height in the cold, and 0.57 eV at 300 K. The two states' parabolas cross 1.5 eV up, which is the classical barrier to capture without light. Any error in HSE06's gap passes into these energies. Stiff modes rule the phonons' mean energy, so the Huang–Rhys factor is a lower bound. This isn't the light of a transition within Rh's own d or f shells, which wasn't calculated. The hole is taken from its band's edge, though by this method it first traps itself in this crystal, by 0.74 eV, which would lower the zero-phonon line by as much. In our tests of an earlier version of this method in GaN, emission peaks were 0.15 to 0.9 eV too low, or 4 to 26% of its gap.", "Where Rh has a partly filled d or f shell, its levels are less sure, since r²SCAN misplaces such a shell. The spin isn't settled, since in the first supercell, with two unpaired electrons the charge of +4 lies only about 0.04 eV higher than with four. No sure result came of the search for a distortion that traps a hole at a charge of −4, so a lower state at a charge of −3 may have been missed.", "At a charge of +4, some of the holes are in a bond between the host's own O atoms. In r²SCAN the lowest such bond that we found in the perfect crystal, calculated likewise, has its own level (+2/0) 0.97 eV above the valence-band top. The defect's state in r²SCAN lies 0.42 eV higher than it would with such holes in such bonds far away, so they are taken as the host's, and that method counts no charge from +4 up. Whether a charge more positive than +2 is stable isn't known, since that turns on an energy that this method can't give.", "These numbers aren't settled, and are only for information. With the Fermi level at the valence-band top, the formation energy came out at −2.55 eV at a charge of +4 and −1.72 eV at +3. Counted from the valence-band top, the runs put the level (+4/+2) at 0.76 eV.", "O₂ is taken as no richer than at 1000 K and 1 bar, and all else is at 0 K. With the Fermi level less than 0.52 eV above the valence-band top, or less than 1.70 eV below the conduction-band bottom, its energy is below zero, so it would form until it had pushed the Fermi level back.", "At a charge of −4, where it isn't stable, the last carriers may be the band's own, which only so small a cell holds near the defect. Its structure at a charge of +2 isn't described here, and may differ by bonds that are broken or made. In such a compound of Nb, HSE06's gap may be too wide as well as too narrow, and the levels' depths err with it. The edges' error also passes into the formation energies of charged states, and of those with a shallow or localised carrier.", "The search was cut short on the side of more negative charges, so one that isn't counted may be stable near the conduction band.", "The chemical potentials rest on energies at 0 K in r²SCAN, by our DFT code, of the elements, the host and any competing phases, each relaxed within its symmetry and searched for lower magnetic states in small cells. Those phases were picked from lists of known and predicted crystals by earlier calculations and learned potentials' estimates, so one may have been missed. Unmeasured cells that seem to be only the host with a little of the guest weren't counted."], "on HSE06": ["Our DFT code then relaxed the perfect cell and 13 of the defect's structures in HSE06, on the same lattice. The perfect cell's atoms moved by up to 0.06 Å, which gained 0.96 eV, and the defect's structures were given the same moves beforehand. The valence-band top and the gap of 5.13 eV are HSE06's by our DFT code for the crystal's own cell, whose atoms were relaxed likewise, but on a k-mesh and with its symmetry kept. That widened the gap by 0.10 eV.", "At a charge of +4, some of the holes are in a bond between the host's own O atoms. In HSE06 the lowest such bond that we found in the perfect crystal, calculated likewise, has its own level (+2/0) 1.07 eV above the valence-band top. The defect's state in HSE06 lies 0.09 eV higher than it would with such holes in such bonds far away, so they are taken as the host's, and that method counts no charge from +4 up. Whether a charge more positive than +1 is stable isn't known.", "At each structure's end our DFT code searched for a lower electronic state, with the net spin free. The atoms were held in that search, so it can miss a state that is lower only once they have moved. For the states that count it found none more than 0.03 eV lower.", "At a charge of +3 the defect was also relaxed from the structure and spin that it has in DD-RSH-CAM, which gave the state that counts, whose gain on relaxing is from there. At a charge of +2 the defect was also relaxed from the structure and spin that it has in DD-RSH-CAM, which gave no clearly lower state that it holds tightly.", "With r²SCAN, VASP also relaxed the states that are stable or nearly so in a larger supercell, of 190 atoms whose images lie 13.7 Å apart, and corrected them likewise. That changed their energies by +0.04 eV at +4, +0.02 eV at +3, +0.02 eV at +2, 0.00 eV at +1, +0.02 eV at 0, +0.05 eV at −1, +0.06 eV at −2, 0.00 eV at −3 and +0.29 eV at −4. HSE06 wasn't run in that cell, and its energies at those charges are given the same changes. Any other charge takes the change of the nearest one that was repeated.", "As the Fermi level rises through the gap, the defect's charge seems to go from +4 to +1, then 0, then −1, then −2, then −3. (+4/+1) isn't settled, and came out 0.99 eV above the valence-band top and 4.14 eV below the conduction-band bottom. It takes more than one electron at once (negative U), and there the charge +3 lies 0.35 eV higher and +2 lies 0.06 eV higher. (+1/0) lies 1.65 eV above the valence-band top and 3.48 eV below the conduction-band bottom. (0/−1) lies 1.99 eV above the valence-band top and 3.14 eV below the conduction-band bottom. (−1/−2) lies 2.34 eV above the valence-band top and 2.79 eV below the conduction-band bottom. (−2/−3) lies 4.46 eV above the valence-band top and 0.67 eV below the conduction-band bottom.", "Counting from the valence-band top, the study from r²SCAN's energies, in HSE06's gap of 5.03 eV on r²SCAN's structure, has (+4/+2) at 0.76 eV; (+2/+1) at 0.92 eV; (+1/0) at 1.96 eV; (0/−1) at 2.26 eV; (−1/−2) at 2.56 eV; (−2/−3) at 4.44 eV. Not all of that study's levels are settled.", "At a charge of −2, it has 6 O at 2.03 Å, where Nb had 6 O at 1.84 to 2.14 Å. At a charge of −1, with one unpaired electron and 63% of the atoms' spin on one Rh, it has 6 O at 1.92 to 2.04 Å, where Nb had 6 O at 1.84 to 2.14 Å. At a charge of −3, with one unpaired electron and 72% of the atoms' spin on one Rh, it has 6 O at 2.04 to 2.24 Å, where Nb had 6 O at 1.84 to 2.14 Å. At a charge of 0, with two unpaired electrons and 80% of the atoms' spin on one Rh and one O, it has 6 O at 1.79 to 2.04 Å, where Nb had 6 O at 1.84 to 2.14 Å. At a charge of +1, with three unpaired electrons and 44% of the atoms' spin on one Rh, it has 6 O at 1.82 to 2.03 Å, where Nb had 6 O at 1.84 to 2.14 Å.", "The defect's own relaxation in HSE06 gained 0.11 eV at +4, 0.09 eV at +3, 0.22 eV at +2, 0.04 eV at +1, 0.05 eV at 0, 0.03 eV at −1, 0.06 eV at −2, 0.33 eV at −3 and 0.09 eV at −4.", "At a charge of −1 the defect can capture an electron from the conduction-band bottom, which frees 2.79 eV. The atoms then move, by 1.3 amu^½ Å in mass-weighted distance, and give 0.88 eV to phonons, so the emission peaks at 1.92 eV. Of that relaxation, 0.39 eV is the correction for the cell's size, mostly for the ions' polarisation beyond it. The motion and its forces are only those within the cell. By the forces that set off that motion, the phonons' mean energy is 84 meV, and so the Huang–Rhys factor is 10. That makes the band 0.64 eV wide at half its height in the cold, and 0.67 eV at 300 K. The two states' parabolas cross 1.0 eV up, which is the classical barrier to capture without light. Any error in HSE06's gap passes into these energies. Stiff modes rule the phonons' mean energy, so the Huang–Rhys factor is a lower bound. This isn't the light of a transition within Rh's own d or f shells, which wasn't calculated. This hybrid's light, as it's calculated here, wasn't checked against measurement.", "Where Rh has a partly filled d or f shell, its levels are less sure, since its starting structures and spins come from semilocal functionals, and a hybrid too can misplace such a shell. No sure result came of the search for a distortion that traps a hole at a charge of −4, so a lower state at a charge of −3 may have been missed.", "In such a compound of Nb, HSE06's gap may be too wide as well as too narrow, and the levels' depths err with it.", "The search can miss holes that are trapped on separate anions, and the hybrid was given a further start for them only where its notes say so, on one choice of atoms. So a state with several holes may lie lower than any here, by some tenths of an eV or more, which would move or add levels on the valence band's side."], "on DD-RSH-CAM": ["Our DFT code then relaxed the perfect cell and twelve of the defect's structures in DD-RSH-CAM, on the same lattice. The perfect cell's atoms moved by up to 0.08 Å, which gained 1.75 eV, and the defect's structures were given the same moves beforehand. The valence-band top and the gap of 6.19 eV are DD-RSH-CAM's by our DFT code for the crystal's own cell, whose atoms were relaxed likewise, but on a k-mesh and with its symmetry kept. That widened the gap by 0.16 eV. DD-RSH-CAM's share of exact exchange falls from 100% at short range to 20% at long range, which is the inverse of the crystal's electronic permittivity, and is half way between at 0.3 Å. Where a band edge is made of d levels whose shell isn't full, DD-RSH-CAM's gap can be far too wide: by 1 to 3 eV in the monoxides from MnO to NiO (Liu et al., 2020, J. Phys.: Condens. Matter 32, 015502). In our tests it is 0.7 eV too wide in TiO₂, whose shell is empty, and in LiCoO₂, whose cobalt has no moment, it is 6.5 eV where HSE06 gives 4.2.", "At a charge of +4, some of the holes are in a bond between the host's own O atoms. In DD-RSH-CAM the lowest such bond that we found in the perfect crystal, calculated likewise, has its own level (+2/0) 1.80 eV above the valence-band top. The defect's state in DD-RSH-CAM lies 0.34 eV higher than it would with such holes in such bonds far away, so they are taken as the host's, and that method counts no charge from +4 up. Whether a charge more positive than +3 is stable isn't known.", "At each structure's end our DFT code searched for a lower electronic state, with the net spin free. The atoms were held in that search, so it can miss a state that is lower only once they have moved. At a charge of +3 the state that counts is that search's, with three unpaired electrons, and lies 0.12 eV below the state with one unpaired electron from which the search began, which is part of its gain on relaxing. At a charge of +2 the state that counts is that search's, with four unpaired electrons, and lies 0.07 eV below the state with two unpaired electrons from which the search began, which is part of its gain on relaxing.", "At a charge of +2 the defect was also relaxed from the structure and spin that it has in HSE06, which gave no clearly lower state that it holds tightly.", "With r²SCAN, VASP also relaxed the states that are stable or nearly so in a larger supercell, of 190 atoms whose images lie 13.7 Å apart, and corrected them likewise. That changed their energies by +0.04 eV at +4, +0.02 eV at +3, +0.02 eV at +2, 0.00 eV at +1, +0.02 eV at 0, +0.05 eV at −1, +0.06 eV at −2, 0.00 eV at −3 and +0.29 eV at −4. DD-RSH-CAM wasn't run in that cell, and its energies at those charges are given the same changes. Any other charge takes the change of the nearest one that was repeated.", "As the Fermi level rises through the gap, the defect's charge seems to go from +4 to +3, then +2, then +1, then −1, then −2, then −3. (+4/+3) isn't settled, and came out 1.55 eV above the valence-band top and 4.64 eV below the conduction-band bottom. (+3/+2) lies 1.71 eV above the valence-band top and 4.48 eV below the conduction-band bottom. (+2/+1) lies 1.82 eV above the valence-band top and 4.37 eV below the conduction-band bottom. (+1/−1) lies 2.64 eV above the valence-band top and 3.56 eV below the conduction-band bottom. It takes more than one electron at once, but there the charge 0 lies 0.09 eV higher, so near that a negative U isn't shown. (−1/−2) lies 2.77 eV above the valence-band top and 3.43 eV below the conduction-band bottom. (−2/−3) lies 4.97 eV above the valence-band top and 1.22 eV below the conduction-band bottom.", "Counting from the valence-band top, the study from r²SCAN's energies, in HSE06's gap of 5.0 eV, has (+4/+2) at 0.76 eV; (+2/+1) at 0.92 eV; (+1/0) at 1.96 eV; (0/−1) at 2.26 eV; (−1/−2) at 2.56 eV; (−2/−3) at 4.44 eV. That puts (+4/+2) 4.27 eV, (+2/+1) 4.11 eV, (+1/0) 3.07 eV, (0/−1) 2.77 eV, (−1/−2) 2.47 eV and (−2/−3) 0.59 eV below HSE06's conduction-band bottom. Not all of that study's levels are settled.", "At a charge of −2, it has 6 O at 2.02 Å, where Nb had 6 O at 1.83 to 2.13 Å. At a charge of −1, with one unpaired electron and 66% of the atoms' spin on one Rh, it has 6 O at 1.90 to 2.02 Å, where Nb had 6 O at 1.83 to 2.13 Å. At a charge of −3, with one unpaired electron and 80% of the atoms' spin on one Rh, it has 6 O at 2.06 to 2.27 Å, where Nb had 6 O at 1.83 to 2.13 Å. At a charge of +1, with three unpaired electrons and 93% of the atoms' spin on three O and one Rh, it has 6 O at 1.92 to 2.01 Å, where Nb had 6 O at 1.83 to 2.13 Å. At a charge of +2, with four unpaired electrons and 91% of the atoms' spin on one Rh and three O, it has 6 O at 1.84 to 1.97 Å, where Nb had 6 O at 1.83 to 2.13 Å, and lies 0.3 Å off the site.", "The defect's own relaxation in DD-RSH-CAM gained 0.42 eV at +4, 1.46 eV at +3, 0.69 eV at +2, 0.61 eV at +1, 0.18 eV at 0, 0.05 eV at −1, 0.12 eV at −2, 0.66 eV at −3 and 0.15 eV at −4.", "At a charge of −1 the defect can capture an electron from the conduction-band bottom, which frees 3.43 eV. The atoms then move, by 1.4 amu^½ Å in mass-weighted distance, and give 1.09 eV to phonons, so the emission peaks at 2.33 eV. Of that relaxation, 0.44 eV is the correction for the cell's size, mostly for the ions' polarisation beyond it. The motion and its forces are only those within the cell. By the forces that set off that motion, the phonons' mean energy is 90 meV, and so the Huang–Rhys factor is 12. That makes the band 0.74 eV wide at half its height in the cold, and 0.76 eV at 300 K. The two states' parabolas cross 1.2 eV up, which is the classical barrier to capture without light. Any error in DD-RSH-CAM's gap passes into these energies. Stiff modes rule the phonons' mean energy, so the Huang–Rhys factor is a lower bound. This isn't the light of a transition within Rh's own d or f shells, which wasn't calculated. This hybrid's light, as it's calculated here, wasn't checked against measurement.", "Where Rh has a partly filled d or f shell, its levels are less sure, since its starting structures and spins come from semilocal functionals, and a hybrid too can misplace such a shell. No sure result came of the search for a distortion that traps a hole at a charge of −4, so a lower state at a charge of −3 may have been missed.", "The charge +2 is stable by only 0.06 eV, which is within this method's error, so it may not be stable at all. In the study in r²SCAN, the last hole at a charge of +3 is bound hardly more deeply, if at all, than one that traps itself in the perfect crystal, which gains 0.74 eV with its self-interaction avoided. So it may belong or pass to the host, and that charge may not be stable.", "The search was cut short on the side of more negative charges, so one that isn't counted may be stable near the conduction band.", "The search can miss holes that are trapped on separate anions, and the hybrid was given a further start for them only where its notes say so, on one choice of atoms. So a state with several holes may lie lower than any here, by some tenths of an eV or more, which would move or add levels on the valence band's side."]}, "run_times": ["HSE06 single point, with a search for lower states, in our DFT code, 2 runs (80 atoms): 173 to 359 s each on 8 vCPUs (AMD EPYC).", "HSE06 relaxation, with a search for lower states, in our DFT code, 14 runs (80 atoms): 281 to 8,573 s each on 8 vCPUs (AMD EPYC, Intel Xeon).", "HSE06 band edges of the host in our DFT code (10 atoms): 14 s on 16 vCPUs (AMD EPYC).", "HSE06 relaxation of the host's own cell in our DFT code (10 atoms): 31 s on 8 vCPUs (AMD EPYC).", "HSE06 band edges of the host in our DFT code (10 atoms): 104 s on 8 vCPUs (Intel Xeon).", "DD-RSH-CAM single point, with a search for lower states, in our DFT code, 2 runs (80 atoms): 195 to 384 s each on 8 vCPUs (AMD EPYC).", "DD-RSH-CAM relaxation, with a search for lower states, in our DFT code, 13 runs (80 atoms): 386 to 15,534 s each on 8 vCPUs (AMD EPYC, Intel Xeon).", "DD-RSH-CAM band edges of the host in our DFT code (10 atoms): 30 s on 16 vCPUs (AMD EPYC).", "DD-RSH-CAM relaxation of the host's own cell in our DFT code (10 atoms): 57 s on 8 vCPUs (AMD EPYC).", "DD-RSH-CAM band edges of the host in our DFT code (10 atoms): 84 s on 8 vCPUs (Intel Xeon).", "HSE06 single point of a reference in our DFT code, 2 runs (1 atoms): 18 to 20 s each on 8 vCPUs (AMD EPYC).", "r²SCAN single point, with a search for lower states, in our DFT code, 8 runs (80 atoms): 29 to 343 s each on 8 vCPUs (AMD EPYC).", "r²SCAN single point of a reference in our DFT code, 2 runs (1 atoms): 3 to 5 s each on 8 vCPUs (AMD EPYC).", "G₀W₀ of the host in our DFT code (10 atoms): 11 s on 16 vCPUs (AMD EPYC).", "G₀W₀ of a doped supercell in our DFT code (80 atoms): 45 s on 16 vCPUs (AMD EPYC)."]}